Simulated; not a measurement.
{"material": "amorphous Si₂₇As₁₉Te₃₁Se₂₃", "family": "infrared chalcogenide glasses", "design": {"base": "Te", "second": "Se", "second_percent": 23, "third": "As", "third_percent": 19, "fourth": "Si", "fourth_percent": 27}, "nominal_atomic_percent": {"As": 19.0, "Se": 23.0, "Si": 27.0, "Te": 31.0}, "method": "One cell of this glass, which learned potentials quenched from the melt and DFT then relaxed. One cell's values scatter about the glass's. The melts were cooled under a load, which was chosen to bring six trial glasses near their measured densities. So fast a quench leaves more disorder than a real glass has, and the composition may really crystallise or unmix. VASP then calculated the cells in r²SCAN+rVV10 at one k-point, without spin. A cell counts as relaxed if no force is over 0.15 eV/Å. A learned potential proposes how the ions follow a strain or a field, and directions in which it slides are pinned. That can leave one cell's modulus a fifth too high. The moduli are Voigt's averages, an upper bound. Neighbours are counted within 0.4 Å of the sum of their covalent radii but not across four-membered rings, and their means are over the atoms. The mean bond length averages each kind of bond's median. The formation energy is from the elements' crystals and molecules, whose runs had their own cutoff and k-meshes, with no correction. The electrons' responses are plain r²SCAN's. The spectrum is of independent electrons on a finer mesh, with the empty bands raised by HSE06's shift. Tauc's line is fitted where α is 100,000 to 400,000 per cm. The index is at 1550 nm, from that spectrum alone. The index leaves out the defects' absorption, below the Tauc gap or under 0.25 eV in r²SCAN. A nearly gapless cell's index can be a fifth from the others'.", "check_against_measurements": {"summary": "Against measurements on chalcogenide films and glasses, this method's mean error, and its root-mean-square error in a change, were: density 3% low and 4% (32 cases, and 1 with no value); Young's modulus 14% low and 20% (32 cases); index 7% high and 11% (18 cases); dielectric constant κ 4% high and 24% (8 cases, and 2 with no value); Tauc gap 22% low and 29% (27 cases). Over amorphous materials of all sorts, they were 1% high and 2% for 50 bond lengths, and 1% high and 13% for 53 coordination numbers. Between like materials the Tauc gap did no better than predicting no change. There were too few cases to judge dielectric constant κ. No formation energy or thermal conductivity was compared.", "properties": {"density": {"bar": "met", "least_change_taken_as_resolved": "10%"}, "Young's modulus": {"bar": "missed, with an error in a change of 20%, against a bar of 13% and 44% for predicting no change", "least_change_taken_as_resolved": "22%"}, "refractive index": {"bar": "missed, with an error in a change of 11%, against a bar of 3.5% and 22% for predicting no change", "least_change_taken_as_resolved": "13%"}, "mean bond length": {"bar": "missed, with an error in a change of 2.7% among films, against a bar of 2% and 22% for predicting no change", "least_change_taken_as_resolved": "4%"}, "mean coordination number": {"bar": "missed, with an error in a change of 13% (15% among films), against a bar of 10% and 69% for predicting no change", "least_change_taken_as_resolved": "17%"}}, "failed": {"Tauc gap, between like materials": "an error in a change of 29%, against a bar of 9% and 24% for predicting no change"}}, "atoms_in_the_cell": {"As": 20, "Se": 24, "Si": 28, "Te": 32}, "density_g_per_cm3": 3.975, "youngs_modulus_gpa": 13.141, "mean_coordination": 2.731, "mean_bond_length_angstrom": 2.445, "formation_energy_ev_per_atom": -0.09, "static_dielectric_constant": 8.561, "refractive_index": 2.721, "tauc_gap_ev": 1.3, "bulk_modulus_gpa": 9.581, "shear_modulus_gpa": 5.168, "electronic_dielectric_constant": 6.915, "hse06_gap_between_levels_at_gamma_ev": 1.274, "failures": [], "structure_from_the_learned_potential": {"cubic_cell_side_angstrom": 14.995, "positions_angstrom": {"As": [[6.72, 3.699, 12.964], [10.981, 10.744, 1.146], [4.274, 3.837, 12.567], [2.757, 5.184, 9.45], [6.276, 14.733, 2.406], [0.013, 6.254, 11.959], [12.212, 0.668, 14.724], [1.686, 13.274, 1.783], [6.583, 3.65, 9.431], [3.757, 1.724, 11.342], [9.913, 14.542, 0.586], [1.748, 11.6, 10.018], [7.426, 0.638, 7.116], [11.885, 10.001, 12.374], [7.517, 6.631, 2.592], [14.716, 3.018, 1.804], [1.434, 1.302, 2.171], [5.841, 1.391, 10.065], [2.054, 11.231, 3.12], [4.231, 8.928, 1.729]], "Se": [[9.114, 0.84, 12.09], [14.32, 8.812, 0.337], [5.247, 7.185, 11.015], [5.286, 10.443, 4.732], [8.969, 7.006, 11.327], [13.863, 5.788, 8.334], [11.15, 3.097, 2.433], [8.597, 8.76, 3.033], [13.511, 2.723, 10.411], [1.53, 3.618, 5.237], [10.418, 4.359, 9.075], [0.315, 4.491, 13.496], [2.237, 8.138, 4.992], [11.012, 8.246, 8.448], [14.495, 9.186, 9.619], [10.929, 7.369, 0.233], [13.156, 2.912, 5.566], [2.455, 8.141, 13.313], [11.054, 0.306, 5.85], [3.205, 0.297, 5.284], [9.364, 3.581, 5.779], [4.998, 6.026, 14.785], [8.399, 12.143, 13.383], [7.735, 6.76, 8.037]], "Si": [[12.937, 7.563, 9.408], [12.543, 4.64, 9.801], [14.572, 3.868, 4.041], [2.761, 2.152, 3.965], [3.668, 7.353, 3.396], [11.311, 3.857, 4.609], [6.1, 7.647, 0.96], [4.98, 14.124, 4.322], [12.13, 9.253, 14.674], [14.212, 9.802, 11.851], [5.192, 10.994, 9.184], [7.207, 7.774, 10.042], [12.816, 1.541, 1.928], [4.84, 4.92, 10.528], [3.341, 9.976, 5.881], [10.325, 12.438, 14.584], [9.401, 8.974, 0.915], [0.158, 8.214, 13.299], [13.849, 2.866, 12.729], [9.03, 1.329, 5.519], [8.411, 14.412, 13.752], [6.927, 1.502, 12.124], [3.192, 7.302, 0.347], [4.261, 12.048, 3.421], [9.666, 6.53, 9.21], [6.549, 13.649, 6.068], [5.298, 1.761, 1.5], [10.152, 13.448, 6.863]], "Te": [[3.858, 9.088, 8.174], [11.439, 6.328, 4.696], [0.329, 12.025, 12.183], [12.332, 6.409, 11.721], [3.141, 1.546, 0.175], [1.63, 11.797, 5.665], [14.948, 0.8, 13.371], [4.949, 13.176, 7.976], [13.358, 13.843, 9.195], [5.801, 6.686, 4.584], [4.876, 3.33, 3.419], [4.006, 5.575, 7.16], [8.383, 1.165, 3.129], [1.041, 13.924, 8.767], [2.696, 11.896, 14.759], [14.14, 12.965, 1.214], [7.465, 8.931, 14.3], [7.252, 3.061, 0.465], [2.139, 2.662, 9.528], [13.047, 14.405, 3.325], [8.934, 14.389, 8.844], [5.9, 14.774, 13.636], [14.005, 6.319, 3.601], [5.515, 3.323, 7.053], [5.174, 12.258, 1.041], [4.016, 11.881, 11.243], [8.477, 12.1, 5.48], [2.041, 5.836, 2.085], [12.123, 12.591, 12.846], [7.502, 10.283, 9.925], [11.592, 3.089, 13.838], [12.117, 11.986, 7.474]]}}, "structure_relaxed_by_dft": {"cubic_cell_side_angstrom": 15.114, "positions_angstrom": {"As": [[6.744, 3.747, 13.074], [11.107, 10.894, 1.173], [4.291, 3.886, 12.614], [2.781, 5.173, 9.4], [6.299, 14.91, 2.46], [0.02, 6.278, 12.098], [12.274, 0.69, 14.951], [1.743, 13.442, 1.722], [6.665, 3.699, 9.5], [3.819, 1.75, 11.423], [10.018, 14.686, 0.703], [1.724, 11.609, 9.994], [7.443, 0.65, 7.126], [11.963, 10.136, 12.528], [7.585, 6.727, 2.482], [14.816, 3.007, 1.883], [1.383, 1.248, 2.241], [5.916, 1.439, 10.162], [2.085, 11.397, 3.092], [4.303, 9.075, 1.652]], "Se": [[9.216, 0.944, 12.272], [14.454, 8.935, 0.324], [5.258, 7.213, 10.968], [5.346, 10.549, 4.684], [8.985, 7.047, 11.394], [13.948, 5.766, 8.511], [11.176, 2.938, 2.596], [8.673, 8.847, 3.006], [13.602, 2.686, 10.574], [1.524, 3.581, 5.313], [10.498, 4.337, 9.27], [0.394, 4.483, 13.591], [2.297, 8.231, 4.914], [11.112, 8.225, 8.591], [14.573, 9.201, 9.72], [11.068, 7.509, 0.258], [13.259, 2.883, 5.667], [2.426, 8.285, 13.37], [11.098, 0.218, 5.855], [3.243, 0.292, 5.353], [9.495, 3.537, 5.95], [5.075, 6.288, 14.651], [8.511, 12.335, 13.584], [7.835, 6.744, 8.075]], "Si": [[13.021, 7.549, 9.581], [12.633, 4.618, 9.99], [14.676, 3.814, 4.129], [2.734, 2.124, 4.013], [3.72, 7.476, 3.293], [11.398, 3.796, 4.719], [6.16, 7.793, 0.878], [4.995, 14.265, 4.348], [12.254, 9.405, 14.822], [14.263, 9.86, 11.933], [5.225, 11.045, 9.177], [7.25, 7.781, 10.062], [12.93, 1.519, 2.039], [4.849, 4.933, 10.542], [3.409, 10.053, 5.82], [10.458, 12.608, 14.749], [9.541, 9.111, 0.925], [0.127, 8.295, 13.4], [14.031, 2.832, 12.881], [9.102, 1.302, 5.562], [8.553, 14.612, 13.932], [7.006, 1.551, 12.24], [3.255, 7.464, 0.252], [4.3, 12.19, 3.415], [9.739, 6.51, 9.306], [6.558, 13.775, 6.096], [5.251, 1.787, 1.535], [10.168, 13.545, 6.953]], "Te": [[3.936, 9.156, 8.105], [11.534, 6.279, 4.784], [0.349, 12.047, 12.178], [12.457, 6.394, 11.897], [3.076, 1.524, 0.239], [1.721, 11.904, 5.68], [0.003, 0.762, 13.504], [5.019, 13.278, 8.075], [13.443, 13.873, 9.32], [5.863, 6.727, 4.447], [4.775, 3.388, 3.418], [4.114, 5.593, 7.147], [8.28, 1.399, 3.209], [0.981, 13.96, 8.785], [2.724, 11.948, 14.881], [14.293, 13.078, 1.231], [7.634, 9.032, 14.382], [7.137, 3.211, 0.494], [2.209, 2.648, 9.571], [13.24, 14.466, 3.372], [8.928, 14.551, 8.891], [6.02, 14.958, 13.785], [14.063, 6.257, 3.639], [5.623, 3.338, 7.105], [5.19, 12.475, 1.035], [3.993, 11.814, 11.251], [8.485, 12.213, 5.554], [2.06, 6.019, 1.944], [12.298, 12.715, 13.036], [7.514, 10.307, 9.961], [11.834, 3.171, 14.08], [12.064, 12.041, 7.677]]}}, "run_times": ["melt and quench on a learned NEP in LAMMPS, and an anneal on PET-MAD-S 1.6, 6 runs (96 to 104 atoms): 1,211 to 1,354 s each on 4 vCPUs (AMD EPYC).", "r²SCAN+rVV10 relaxation in VASP, 6 runs (96 to 104 atoms): 685 to 1,438 s each on 16 vCPUs (AMD EPYC, Intel Xeon).", "r²SCAN response to a field in VASP, 4 runs (96 to 104 atoms): 1,400 to 2,721 s each on 16 vCPUs (AMD EPYC, Intel Xeon).", "r²SCAN+rVV10 force constants in VASP, 4 runs (96 to 104 atoms): 644 to 1,338 s each on 16 vCPUs (AMD EPYC).", "r²SCAN+rVV10 elastic constants in VASP, 6 runs (96 to 104 atoms): 755 to 1,444 s each on 16 vCPUs (AMD EPYC).", "HSE06 levels in VASP, 4 runs (96 to 104 atoms): 176 to 324 s each on 16 vCPUs (AMD EPYC, Intel Xeon).", "r²SCAN optical spectrum in VASP, 4 runs (96 to 104 atoms): 793 to 1,130 s each on 16 vCPUs (AMD EPYC, Intel Xeon)."]}